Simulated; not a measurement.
{"formula": "RuSeS", "space_group": "P2_13", "property": "lattice thermal conductivity", "of": {"temperature_K": 300}, "method": {"name": "the phonons' Boltzmann equation with three-phonon, four-phonon and isotope scattering, and wave-like tunnelling between branches, on forces from r²SCAN", "program": "The DFT code, phono3py 4.13 and FourPhonon 1.3, with our own scripts for the force constants", "known_error": "In our test of r²SCAN near 300 K on 44 crystals that are bonded in three dimensions, it lay typically 13% above single crystals' measured values and 50% above polycrystals', and one in ten was off by a factor of 2."}, "notes": ["Se and S are ordered here on sites with like surroundings, over which a real sample may mix them at random. The conductivity is the ordered model's. Scattering by disorder is left out, so the disordered alloy's may be several times lower, above all where it mixes unlike masses.", "The conductivity is a mean over directions, for the perfect lattice as it is at 0 K, whether or not that survives to this temperature.", "The force constants were fitted to the forces in 90 randomly displaced supercells, with Born charges found by perturbation theory with r²SCAN.", "The strongest bonds set the cubic forces' share, which says little of a loosely held atom.", "The carriers' medians are weighted by the heat that each mode carries, and that of the free path needn't be the product of the other two. These medians follow whichever modes still carry the heat, so more scattering can raise them.", "Branches are counted from the lowest at each wavevector.", "The phonons' mesh has 729 wavevectors, and a listed mode's share of the heat is that of all its equivalent wavevectors together. The modes nearest Γ also stand for the longer waves that the mesh misses, so their shares, and those of the lowest frequencies, depend on the mesh.", "Tunnelling between branches is in the conductivity, and is left out of the shares of the heat and of the medians.", "The grains' walls are taken to scatter every phonon.", "Wavevectors q are in the reciprocal axes of the conventional cell."], "structure": {"cell": {"a": 5.804}, "sites": [["Ru", "4a", 0.008, 0.008, 0.008], ["Se", "4a", 0.3821, 0.3821, 0.3821], ["S", "4a", 0.6151, 0.6151, 0.6151]], "relaxed_in": "r²SCAN", "starting_structure": "a calculated one from the Materials Project"}, "values": {"conductivity_W_per_m_K": 21, "isotopically_pure_conductivity_W_per_m_K": 22, "conductivity_in_100_nm_grains_W_per_m_K": 11, "frequency_below_which_heat_is_carried_in_100_nm_grains_cm-1": {"50%": 106, "90%": 173}, "percent_of_heat_by_the_lowest_three_branches_in_100_nm_grains": 74, "lattice_thermal_diffusivity_mm2_per_s": 9.3, "isochoric_heat_capacity_MJ_per_m3_K": 2.24, "heat_carriers": {"median_free_path_nm": 92, "median_speed_km_per_s": 3.6, "median_lifetime_ps": 22, "percent_of_heat_capacity_that_carries_half_the_heat": 1.7}, "frequency_below_which_heat_is_carried_cm-1": {"50%": 91, "90%": 151}, "percent_of_heat_by_frequency_cm-1": {"0 to 40": 7, "40 to 60": 20, "60 to 80": 15, "80 to 100": 20, "100 to 120": 16, "120 to 140": 9, "140 to 160": 4, "160 to 180": 5, "over 180": 5}, "percent_of_heat_by_branch": {"1": 33, "2": 28, "3": 23, "4": 5, "5": 3, "6": 1, "7 to 36": 6}, "modes_that_carry_the_most_heat": [{"branch": 3, "at": "q = (1/9, 1/9, 0)", "equivalent_wavevectors": 12, "frequency_cm-1": 58, "speed_km_per_s": 6.2, "lifetime_ps": 56, "percent_of_heat": 5.7}, {"branch": 1, "at": "q = (2/9, 1/9, 1/9)", "equivalent_wavevectors": 24, "frequency_cm-1": 61, "speed_km_per_s": 3.9, "lifetime_ps": 46, "percent_of_heat": 2.8}, {"branch": 3, "at": "q = (1/9, 0, 0)", "equivalent_wavevectors": 6, "frequency_cm-1": 46, "speed_km_per_s": 7.0, "lifetime_ps": 35, "percent_of_heat": 2.6}, {"branch": 3, "at": "q = (2/9, 1/9, 1/9)", "equivalent_wavevectors": 24, "frequency_cm-1": 98, "speed_km_per_s": 5.6, "lifetime_ps": 21, "percent_of_heat": 2.5}, {"branch": 2, "at": "q = (2/9, 1/9, 1/9)", "equivalent_wavevectors": 24, "frequency_cm-1": 65, "speed_km_per_s": 4.2, "lifetime_ps": 36, "percent_of_heat": 2.5}, {"branch": 1, "at": "q = (1/9, 0, 0)", "equivalent_wavevectors": 6, "frequency_cm-1": 23, "speed_km_per_s": 3.6, "lifetime_ps": 120, "percent_of_heat": 2.4}, {"branch": 1, "at": "q = (1/9, 1/9, 0)", "equivalent_wavevectors": 12, "frequency_cm-1": 32, "speed_km_per_s": 3.6, "lifetime_ps": 65, "percent_of_heat": 2.2}, {"branch": 2, "at": "q = (1/9, 0, 0)", "equivalent_wavevectors": 6, "frequency_cm-1": 23, "speed_km_per_s": 3.6, "lifetime_ps": 100, "percent_of_heat": 2.0}], "heat_capacity_weighted_anharmonic_linewidth_percent_of_frequency": 0.31, "cubic_forces_at_classical_thermal_displacements_percent_of_harmonic": 10, "four_phonon_percent_of_heat_carrying_phonons_scattering": 1, "tunnelling_percent_of_conductivity": 1}, "ground_state": {"method": "r²SCAN", "program": "dft", "energy_above_hull_meV_per_atom": 18, "magnetic_order": "none"}, "notes_on_the_results": {"notes": ["The conductivity would be 1% higher without four-phonon scattering, and 2% higher in the relaxation-time approximation.", "Our own correction for the longest sound waves, which phono3py's mesh samples poorly, gives 8% of the conductivity.", "By the fitted force constants, the lowest optical mode at Γ is 154 cm⁻¹, with 55% of its kinetic energy on Ru and 40% on Se; and the lowest mode of the waves that double the cell, at X, is 99 cm⁻¹, moving the atoms mostly across the wavevector, with 47% of its kinetic energy on Ru, 40% on Se and 13% on S. A mode can be low because its atoms are heavy, so these shares needn't show which atom is held most loosely.", "A separate calculation of its harmonic spectrum, by frozen waves, found no imaginary mode at its own wavevectors.", "The remaining notes are on the crystal's structure and ground state.", "At its size, the gap in r²SCAN is typically 20 to 40% too narrow, by our tests, and can be under half the real one."]}, "run_times": {"this_property": ["Drawing of randomly displaced supercells: 1 s on 4 vCPUs (Intel Xeon).", "r²SCAN single point, 68 runs: from 8 s (48 atoms, 2×2×2 k-mesh) to 23 s (60 atoms, 16 k-points) on 16 vCPUs (AMD EPYC), summing to 16 min.", "r²SCAN single point, 26 runs: from 19 s (36 atoms, 2×2×2 k-mesh) to 28 s (36 atoms, 12 k-points) on 4 vCPUs (AMD EPYC), summing to 10 min.", "r²SCAN DFPT permittivity and Born charges with their ground state (12 atoms, 108 k-points, further k-points of its own for the field's response): 18 s on 16 vCPUs (AMD EPYC).", "phono3py and FourPhonon, phonon Boltzmann transport with three-phonon scattering and randomly sampled four-phonon processes, after a fit of force constants to given forces (12 atoms, 729 three-phonon q-points): 2.0 min on 16 vCPUs (AMD EPYC).", "Together these used 5.6 vCPU-hours."]}}